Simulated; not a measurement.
{"formula": "Y3Cu4Si2", "space_group": "C2/m", "property": "electric field gradients and quadrupole couplings", "method": {"name": "r²SCAN", "program": "dft", "known_error": "In our tests on 74 crystals, 83 quadrupole couplings of various elements lay typically 10% from the measured ones, and within 25% four times in five, though small ones can be far off."}, "notes": ["The gradients are for atoms at rest. Vzz is the tensor's principal value of largest size. A coupling is the size of eQVzz/h, for the isotope's tabulated quadrupole moment Q (Stone, IAEA, INDC(NDS)-0833, 2021). A site's number counts its element's sites in the structure's order."], "caution": "Some of these results are doubtful; see the notes after them.", "values": {"sites": {"Y1": {"Vzz_1e21_V_per_m2": 3.33, "asymmetry": 0.9}, "Y2": {"Vzz_1e21_V_per_m2": -2.84, "asymmetry": 0.33}, "Cu1": {"Vzz_1e21_V_per_m2": 8.48, "asymmetry": 0.01, "Vzz_axis": "at 90° to its shortest bond (to Si)", "isotope": "63Cu", "quadrupole_coupling_size_MHz": 45.1, "highest_NQR_line_MHz": 22.6}, "Cu2": {"Vzz_1e21_V_per_m2": 7.71, "asymmetry": 0.54, "Vzz_axis": "at 88° to its shortest bond (to Si)", "isotope": "63Cu", "quadrupole_coupling_size_MHz": 41.0, "highest_NQR_line_MHz": 21.5}, "Si": {"Vzz_1e21_V_per_m2": 1.4, "asymmetry": 0.48}}}, "structure": {"cell": {"a": 10.369, "b": 4.126, "c": 8.164, "beta": 107.98}, "sites": [["Y", "2a", 0, 0, 0], ["Y", "4i", 0.3352, 0, 0.3345], ["Cu", "4i", 0.057, 0, 0.3862], ["Cu", "4i", 0.2814, 0, 0.9403], ["Si", "4i", 0.3904, 0, 0.7218]], "relaxed_in": "r²SCAN", "starting_structure": "a calculated one from the Alexandria database"}, "ground_state": {"method": "r²SCAN", "program": "dft", "energy_above_hull_meV_per_atom": 26, "magnetic_order": "none"}, "notes_on_the_results": {"notes": ["By Löwdin's projections, Cu1's d orbitals hold 9.69 electrons, and dxy + dx²−y² − (dxz + dyz)/2 − dz² is −0.04, with z along the axis of Vzz; Cu2's d orbitals hold 9.72 electrons, and dxy + dx²−y² − (dxz + dyz)/2 − dz² is −0.02, with z along the axis of Vzz. These counts move charge from anions to cations, so they compare only between sites with like neighbours, and to about 0.03 electron. A positive imbalance makes Vzz more positive, but uneven p orbitals, which aren't counted, often outweigh it.", "At Y1, Y2 and Si, a coarser mesh of k-points may change the gradient by up to a quarter, or by 0.04 × 10²¹ V/m² where it is small.", "Where the asymmetry is near 1, Vzz's sign and axis say little."]}, "run_times": {"this_property": ["r²SCAN single point with electric field gradients, 2 runs (9 atoms): 19 s (1,280 k-points) and 63 s (2,800 k-points) on 16 vCPUs (AMD EPYC).", "r²SCAN single point (9 atoms, 576 k-points): 14 s on 16 vCPUs (AMD EPYC).", "Together these used 26 vCPU-minutes."]}}